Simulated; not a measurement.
{"formula": "La2Au3ZnGa4", "space_group": "P-4m2", "property": "electric field gradients and quadrupole couplings", "method": {"name": "r²SCAN", "program": "dft", "known_error": "These runs use's own PAW data, which differ from the ground state's."}, "notes": ["The gradients are for atoms at rest. Vzz is the tensor's principal value of largest size. A coupling is the size of eQVzz/h, for the isotope's tabulated quadrupole moment Q (Stone, IAEA, INDC(NDS)-0833, 2021). A site's number counts its element's sites in the structure's order.", "Spin–orbit coupling is left out, which can move the gradients at and beside Au. In our tests it moved some heavy elements' by next to nothing, and Bi's in Bi₂Se₃ by over half."], "caution": "Some of these results are doubtful; see the notes after them.", "structure": {"cell": {"a": 4.4, "c": 10.611}, "sites": [["La", "2g", 0, 0.5, 0.248], ["Au", "1a", 0, 0, 0], ["Au", "2g", 0, 0.5, 0.6303], ["Zn", "1b", 0.5, 0.5, 0], ["Ga", "1c", 0.5, 0.5, 0.5], ["Ga", "1d", 0, 0, 0.5], ["Ga", "2g", 0, 0.5, 0.8691]], "relaxed_in": "r²SCAN", "starting_structure": "a calculated one from the Alexandria database"}, "values": {"sites": {"La": {"Vzz_1e21_V_per_m2": 6.49, "asymmetry": 0.19, "isotope": "139La", "quadrupole_coupling_size_MHz": 32.3, "highest_NQR_line_MHz": 6.9}, "Au1": {"Vzz_1e21_V_per_m2": -9.55, "asymmetry": 0.0, "Vzz_axis": "along c", "isotope": "197Au", "quadrupole_coupling_size_MHz": 126, "highest_NQR_line_MHz": 63.2}, "Au2": {"Vzz_1e21_V_per_m2": 1.69, "asymmetry": 0.98, "isotope": "197Au", "quadrupole_coupling_size_MHz": 22.3, "highest_NQR_line_MHz": 12.8}, "Zn": {"Vzz_1e21_V_per_m2": -3.61, "asymmetry": 0.0, "isotope": "67Zn", "quadrupole_coupling_size_MHz": 10.7, "highest_NQR_line_MHz": 3.2}, "Ga1": {"Vzz_1e21_V_per_m2": -4.15, "asymmetry": 0.0, "isotope": "69Ga", "quadrupole_coupling_size_MHz": 17.2, "highest_NQR_line_MHz": 8.58}, "Ga2": {"Vzz_1e21_V_per_m2": -3.7, "asymmetry": 0.0, "isotope": "69Ga", "quadrupole_coupling_size_MHz": 15.3, "highest_NQR_line_MHz": 7.65}, "Ga3": {"Vzz_1e21_V_per_m2": 0.97, "asymmetry": 0.81, "isotope": "69Ga", "quadrupole_coupling_size_MHz": 3.99, "highest_NQR_line_MHz": 2.2}}}, "ground_state": {"method": "r²SCAN", "program": "dft", "energy_above_hull_meV_per_atom": 0, "magnetic_order": "none"}, "notes_on_the_results": {"notes": ["By Löwdin's projections in the DFT code, Au1's d orbitals hold 9.58 electrons, and dxy + dx²−y² − (dxz + dyz)/2 − dz² is +0.03, with z along the axis of Vzz; Au2's d orbitals hold 9.51 electrons, and dxy + dx²−y² − (dxz + dyz)/2 − dz² is −0.01, with z along the axis of Vzz. These counts move charge from anions to cations, so they compare only between sites with like neighbours, and to about 0.03 electron. A positive imbalance makes Vzz more positive, but uneven p orbitals, which aren't counted, often outweigh it.", "The gradient at Au1 and Au2 is less sure than the known error says. Those of linear gold(I) were 11 to 38% too small, and those of square-planar gold(III) up to 1.9 mm/s off, most of all where the measured one is near zero.", "At La, Zn, Ga1, Ga2 and Ga3, a coarser mesh of k-points may change the gradient by up to a quarter, or by 0.04 × 10²¹ V/m² where it is small.", "Where the asymmetry is near 1, Vzz's sign and axis say little."]}, "run_times": {"this_property": ["r²SCAN single point with electric field gradients (10 atoms, 1,960 k-points): 2.2 min on 4 vCPUs (Intel Xeon).", "r²SCAN single point with electric field gradients on a coarser k-mesh as a check (10 atoms, 968 k-points): 43 s on 4 vCPUs (Intel Xeon).", "r²SCAN single point (10 atoms, 432 k-points): 52 s on 4 vCPUs (AMD EPYC).", "Together these used 15 vCPU-minutes."]}}